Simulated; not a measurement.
{"formula": "LiAcPu2N4", "space_group": "Cmcm", "property": "magnetic ground state among collinear orders", "method": {"name": "r²SCAN", "program": "dft", "known_error": "On compounds of Ce, Yb and the actinides in our tests, it told rightly whether a magnet has a net moment or is an antiferromagnet in 29 of 41, and gave moments to 30 of 43 that have no magnetic order."}, "notes": ["The moments are spins alone, and a site's is that within a sphere whose radius is about 0.4 of its atom's shortest bond.", "A label such as N1 counts that element's sites, in the structure's order.", "The values with spin–orbit coupling rest on a further run, with no atom moved and the spins started along c. All the others leave it out. A small change in an actinide's spin doesn't show that the coupling matters little.", "The polarisation is averaged over about 0.1 eV.", "A partly filled 5f shell has several states in r²SCAN, and a calculation can end in one that is up to 0.1 eV per atom above the lowest, with another gap and another ranking of the magnetic orders. In our tests, r²SCAN's volumes for metals with moments on plutonium ran from 6% too small to 10% too large.", "The moments on plutonium are the spins alone, without the orbital moment, which opposes the spin and is usually as large or larger. The real moments on plutonium, and their order, may be quite different, and in many such metals they vanish.", "r²SCAN can give a metal moments that are too large, or that the real one lacks, and can choose the wrong order."], "caution": "Some of these results are doubtful; see the notes after them.", "structure": {"cell": {"a": 3.555, "b": 11.583, "c": 11.454}, "sites": [["Li", "4c", 0, 0.1666, 0.25], ["Ac", "4c", 0, 0.8965, 0.25], ["Pu", "8f", 0, 0.3674, 0.5583], ["N", "4a", 0, 0, 0], ["N", "4c", 0, 0.5669, 0.25], ["N", "8f", 0, 0.263, 0.1083]], "relaxed_in": "r²SCAN", "starting_structure": "a calculated one from the Alexandria database"}, "values": {"magnetic_order": "ferromagnetic", "kind_of_order_is_decided_in_this_method": true, "net_moment_μB_per_formula_unit": 8.0, "magnetisation_T": 0.79, "site_moments_μB": {"Pu": 3.62, "N1": -0.17, "N2": -0.14, "N3": -0.15}, "spin_polarisation_at_fermi_level_percent": 100, "whole_band_gap_of_the_insulating_spin_eV": 1.52, "with_spin_orbit": {"sizes_of_spin_moments_μB": {"Pu": 3.44, "N": 0.14}, "net_spin_moment_μB_per_formula_unit": 7.7}, "without_it_on_the_same_k_points": {"sizes_of_spin_moments_μB": {"Pu": 3.62, "N": 0.15}, "net_spin_moment_μB_per_formula_unit": 8.0}, "list_of_orders": [{"order": "parallel spins", "energy_meV_per_magnetic_atom": 0}, {"order": "spins opposed in all of the Pu–Pu pairs at 3.35 Å, none at 3.51 Å, none at 4.39 Å and all at 4.88 Å", "energy_meV_per_magnetic_atom": 8.3}, {"order": "spins opposed in none of the Pu–Pu pairs at 3.35 Å, half at 3.51 Å, none at 4.39 Å and all at 4.88 Å", "energy_meV_per_magnetic_atom": 14.0}, {"order": "spins opposed in all of the Pu–Pu pairs at 3.35 Å, none at 3.51 Å, all at 4.39 Å and all at 4.88 Å", "energy_meV_per_magnetic_atom": 18.0}]}, "ground_state": {"method": "r²SCAN", "program": "dft", "energy_above_hull_meV_per_atom": 0}, "notes_on_the_results": {"notes": ["By their coarse meshes of k-points, the list's energies can be several meV off.", "The pairs that N bridges at over 140° are Pu–N–Pu at 4.39 Å (142°) and 4.88 Å (180°).", "This is the lowest state found from 13 collinear starts. The list's distances and energies, per Pu, are from rougher runs with fewer k-points, on the structure relaxed from parallel spins. With the two compared states relaxed and with the full k-points, the best other state lies 4.3 meV per Pu higher. The list leaves out further states, from +19.6 up.", "It is a half-metal, with its gap in the minority spin. DFT can miss strong correlation in the 5f bands of plutonium, so the real states at the Fermi level may be quite different."]}}